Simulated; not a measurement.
{"formula": "C34H42Cl2N2", "space_group": "P-1", "property": "refractive index and optical absorption", "method": {"name": "r²SCAN+rVV10 by independent particles, moved to HSE06's gap, without excitons, local fields, phonons or spin–orbit coupling", "program": "dft", "known_error": "In our tests on three crystals of molecules or rare-gas atoms the refractive index was 6 to 9% too high, partly because their relaxed cells are denser than the measured ones."}, "notes": ["Local fields, which are strong in a molecule or a molecular ion, would lower the index most along its bonds, and can halve the birefringence.", "The onsets rest on HSE06's gap, which is too narrow in such crystals, and leave out excitons, which lower a real edge and so take back much of that error, or reverse it. In our two tests, that gap lay 0.3 and 0.4 eV above the measured edge of absorption.", "Coordinates of k are in the reciprocal axes of the conventional cell.", "The remaining notes are on the crystal's structure and ground state.", "In a crystal of molecules, the gap in r²SCAN+rVV10 was typically 35 to 45% narrower than by G₀W₀ in our tests."], "values": {"refractive_index_at_long_wavelengths": 1.7, "electronic_permittivity": 2.9, "refractive_index_at_589_nm": 1.73, "refractive_index_at_589_nm_by_polarisation": {"at 42° from b": 1.62, "at 34° from a": 1.74, "at 35° from c": 1.82}, "birefringence_at_long_wavelengths": 0.183, "birefringence_at_589_nm": 0.206, "abbe_number": 37, "onset_of_direct_absorption_at_1_per_μm_eV": 4.75, "onset_above_band_gap_eV": 0.05, "onset_of_direct_absorption_at_10_per_μm_eV": 4.89, "direct_absorption_at_589_nm_per_μm": 0, "efficiency_of_an_ideal_solar_cell_0.5_μm_thick_by_direct_absorption_percent": 0.0}, "structure": {"cell": {"a": 6.253, "b": 10.129, "c": 10.949, "alpha": 83.44, "beta": 81.84, "gamma": 83.48}, "sites": [["C", "2i", 0.001, 0.334, 0.3489], ["C", "2i", 0.0395, 0.9241, 0.5034], ["C", "2i", 0.0412, 0.5238, 0.7134], ["C", "2i", 0.0557, 0.5286, 0.8509], ["C", "2i", 0.1116, 0.8203, 0.3011], ["C", "2i", 0.1838, 0.7496, 0.6636], ["C", "2i", 0.1843, 0.8927, 0.3853], ["C", "2i", 0.1995, 0.7514, 0.8022], ["C", "2i", 0.2415, 0.6099, 0.8648], ["C", "2i", 0.2363, 0.7965, 0.1884], ["C", "2i", 0.2555, 0.4575, 0.6521], ["C", "2i", 0.3871, 0.9416, 0.3544], ["C", "2i", 0.3976, 0.6817, 0.6019], ["C", "2i", 0.4412, 0.5397, 0.6647], ["C", "2i", 0.4375, 0.8457, 0.1609], ["C", "2i", 0.4559, 0.5449, 0.8025], ["C", "2i", 0.4857, 0.0818, 0.757], ["H", "2i", 0.0147, 0.3382, 0.4471], ["H", "2i", 0.046, 0.218, 0.6764], ["H", "2i", 0.0475, 0.801, 0.8467], ["H", "2i", 0.0606, 0.9405, 0.6819], ["H", "2i", 0.0923, 0.5337, 0.2967], ["H", "2i", 0.0845, 0.427, 0.8958], ["H", "2i", 0.0978, 0.4265, 0.1028], ["H", "2i", 0.1077, 0.1277, 0.4919], ["H", "2i", 0.1553, 0.2856, 0.3065], ["H", "2i", 0.1775, 0.7407, 0.1235], ["H", "2i", 0.2526, 0.6139, 0.9631], ["H", "2i", 0.2456, 0.4494, 0.5542], ["H", "2i", 0.2881, 0.3559, 0.6963], ["H", "2i", 0.3308, 0.8108, 0.812], ["H", "2i", 0.3288, 0.0434, 0.7803], ["H", "2i", 0.3891, 0.6788, 0.5031], ["H", "2i", 0.4489, 0.9993, 0.4168], ["H", "2i", 0.4058, 0.5077, 0.3796], ["H", "2i", 0.4116, 0.3972, 0.1866], ["H", "2i", 0.4911, 0.4441, 0.8475], ["H", "2i", 0.4707, 0.2579, 0.3912], ["N", "2i", 0.1499, 0.8909, 0.6132], ["Cl", "2i", 0.4012, 0.1839, 0.9785]], "relaxed_in": "r²SCAN+rVV10", "starting_structure": "a measured one from the Crystallography Open Database"}, "ground_state": {"method": "r²SCAN+rVV10", "program": "dft", "energy_above_hull_meV_per_atom": 142, "magnetic_order": "none"}, "notes_on_the_results": {"notes": ["Every transition is moved up by 1.05 eV, which makes the least direct gap 4.70 eV, as in HSE06. That is also its band gap.", "The transition across r²SCAN+rVV10's least direct gap, at the zone-boundary point k = (0, 0.5, 0), is forbidden or nearly so: its Kane energy 2|p|²/m is under 0.01 eV. The first transition at that point whose mean Kane energy is 1 eV or more lies 0.64 eV higher.", "Some polarisation reaches 1 per μm at 4.72 eV, and at 4.95 eV all of them do, a spread of 0.22 eV. The first polarisation lies at 34° from a and the last nearly perpendicular to the ac plane, 55° apart. In between, the strongest absorption falls back to 0.86 per μm, at 4.81 eV.", "Up to 12 eV, the mean ε₂, smoothed by 0.1 eV, has peaks of 0.79 at 5.0 eV, 1.9 at 5.5 eV, 3.2 at 6.2 eV and 0.74 at 7.7 eV."]}, "run_times": {"this_property": ["HSE06 single point with band energies (80 atoms, 8 k-points, bands at 4 k-points): 29 s on 32 vCPUs (Intel Xeon).", "r²SCAN+rVV10 single point with independent-particle optics (80 atoms, 32 k-points, 277 bands, k·p interpolation between the k-points): 61 s on 16 vCPUs (AMD EPYC).", "r²SCAN+rVV10 single point with independent-particle optics (80 atoms, 32 k-points, 1 k-point for the optics, 115 empty bands): 90 s on 16 vCPUs (Intel Xeon).", "Together these used 56 vCPU-minutes."]}}